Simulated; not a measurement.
{"series": "TaCl5* + Al* → TaCl4* + AlCl* on Al₃Ta(110)", "what_changes": "the layer that covers the face", "about": "These values are gathered from the members' own records, and the series may have further members that aren't given here. A pair of members is compared in the methods that have both. The methods disagree on it if two put it in opposite orders, each by more than any stated margin, and it's otherwise too close to tell if one is within that margin. Signs are counted likewise. A percentage is null where the mean size is within the margin. Agreement between methods doesn't show that they're right.", "quantities": [{"quantity": "the top above the reactants, in eV", "methods_and_checks": ["Plane-wave PAW DFT. rev-vdW-DF2 made the structures and vibrations, from starts that learned potentials proposed, and r²SCAN+rVV10, optB88-vdW and RPBE are single points on those structures. optB88-vdW is close kin to rev-vdW-DF2, so their agreement shows little. RPBE has no dispersion, so it binds large fragments too weakly, to the slab and to each other. A star marks what is adsorbed. Energies are electronic, with no zero-point energy unless they say so. PET-MAD ran with D3 dispersion. A covered cell keeps its whole layer, and no barrier to getting through that is counted. Against 15 barriers of small molecules on Ru, Rh, Ir and NiAl, derived from measurements (three are those of functionals that match molecular beams, one of them RPBE), the mean absolute error was 0.41 eV (46% of the mean size) in rev-vdW-DF2, 0.50 (55%) in r²SCAN+rVV10, 0.35 (39%) in optB88-vdW and 0.16 (18%) in RPBE. On average rev-vdW-DF2 put the 7 from the gas 0.56 eV (77%) too low, the 5 splittings on the surface 0.29 eV (31%) too low and the 3 recombinations 0.28 eV (22%) too high. In rev-vdW-DF2, 29 differences between them of over 0.2 eV (0.87 on average) were 58% off, and 86% had the right sign. So rev-vdW-DF2 missed our pass mark (0.2 eV and 25%, with differences under 50% off and 85% right in sign). RPBE met it. Trends between faces are barely tested. No measured case had a halogen, a precursor or a large ligand, or was on Mo or a silicide. That check is of clean faces. Among spectators only two values were checked, water's binding among O on Ru and CO's barrier to burning among O on Rh (with 0.44 of a layer, against the measured 0.5), and the mean absolute error was 0.18 eV (20% of the mean size) in rev-vdW-DF2, 0.33 (37%) in r²SCAN+rVV10, 0.18 (21%) in optB88-vdW and 0.27 (30%) in RPBE. These are too few for a pass."], "members": [{"member": "none", "r²SCAN+rVV10": 1.14, "optB88-vdW": 0.81, "RPBE": 1.07}, {"member": "Al*, 24 in the cell, or 17.2 a nm²", "note": "Its own record lists doubts.", "rev-vdW-DF2": 0.17, "r²SCAN+rVV10": 0.31, "optB88-vdW": 0.09, "RPBE": 0.18}]}]}